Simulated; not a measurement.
{"formula": "CoGeS", "space_group": "P2_1", "property": "refractive index and optical absorption", "method": {"name": "r²SCAN by independent particles, moved to HSE06's gap, without excitons, local fields, phonons or spin–orbit coupling", "program": "dft", "known_error": "In our tests on 54 crystals with direct gaps over 1.2 eV, it missed the refractive index measured below the gap by 3% on average, while Abbe numbers were about a quarter too high, and absorption near the edge was often only half the measured."}, "notes": ["The onsets share the error of HSE06's gap. In our tests on eight compounds of Cr, Fe, Co or Ni without moments, HSE06's gap was always wider than the measured one, by 0.5 to 2.3 eV, about as much as it lay above plain r²SCAN's.", "Coordinates of k are in the reciprocal axes of the conventional cell."], "caution": "Some of these results are doubtful; see the notes after them.", "structure": {"cell": {"a": 5.759, "b": 5.674, "c": 5.81, "beta": 115.2}, "sites": [["Co", "2a", 0.2108, 0, 0.4768], ["Co", "2a", 0.2444, 0.4979, 0.9496], ["Ge", "2a", 0.155, 0.1349, 0.0738], ["Ge", "2a", 0.3473, 0.6323, 0.384], ["S", "2a", 0.16, 0.3692, 0.5739], ["S", "2a", 0.3499, 0.8744, 0.8798]], "relaxed_in": "r²SCAN", "starting_structure": "a calculated one from the Alexandria database"}, "values": {"refractive_index_at_long_wavelengths": 4.57, "electronic_permittivity": 20.9, "refractive_index_at_589_nm": 4.65, "refractive_index_at_589_nm_by_polarisation": {"at 7° from c": 4.45, "nearly perpendicular to the bc plane": 4.59, "along b": 4.99}, "birefringence_at_long_wavelengths": 0.22, "birefringence_at_589_nm": 0.537, "abbe_number": null, "onset_of_direct_absorption_at_1_per_μm_eV": 1.04, "onset_above_band_gap_eV": 0.07, "onset_of_direct_absorption_at_10_per_μm_eV": 1.28, "direct_absorption_at_589_nm_per_μm": 44, "efficiency_of_an_ideal_solar_cell_0.5_μm_thick_by_direct_absorption_percent": 29.2}, "ground_state": {"method": "r²SCAN", "program": "dft", "energy_above_hull_meV_per_atom": 20, "magnetic_order": "none"}, "notes_on_the_results": {"notes": ["Every transition is moved up by 0.42 eV, which makes the least direct gap 1.01 eV, as in HSE06. The band gap in HSE06 is 0.97 eV, and without phonons nothing is absorbed between the two.", "The transition across r²SCAN's least direct gap, at a point near k = (0.06, 0, 0.47), is weak: its Kane energy 2|p|²/m is 0.08 eV, as a mean over polarisations. The first transition at that point whose mean Kane energy is 1 eV or more lies 0.93 eV higher.", "Some polarisation reaches 1 per μm at 1.01 eV, and at 1.15 eV all of them do, a spread of 0.14 eV. The first polarisation lies at 17° from a and the last at 53° from c, 80° apart.", "Up to 8 eV, the mean ε₂, smoothed by 0.1 eV, has peaks of 18 at 2.1 eV and 24 at 2.9 eV.", "Light of 589 nm lies above the direct gap, so the index there is the real part of a complex one, which we haven't tested and which can change fast with the wavelength. The mean index doesn't rise from 656 nm to 486, where it is 5.22 and 4.91, so it has no Abbe number.", "Sunlight (AM1.5G) offers 49.7 mA/cm² above the band gap of 0.97 eV, of which a film 500 nm thick on a mirror, with no reflection at its front, absorbs 46.4. With only the radiative loss of a perfect absorber with that gap, a film's efficiency would be 29.2%.", "If this gap lies between the filled and the empty d levels of Co, HSE06 may overstate it, since in pyrite it sets such levels over 1 eV farther apart than GW does (Zhang and Jiang, 2021, Front. Chem. 9, 747972). The onsets would then be too high, and the index too low.", "The remaining notes are on the crystal's structure and ground state.", "In r²SCAN, a gap as narrow as this crystal's is often half the real one, or less."]}, "run_times": {"this_property": ["HSE06 single point with band energies (12 atoms, 96 k-points, bands at 13 k-points): 52 s on 16 vCPUs (AMD EPYC).", "HSE06 single point (12 atoms, 96 k-points): 29 s on 16 vCPUs (AMD EPYC).", "r²SCAN single point with independent-particle optics (12 atoms, 180 k-points, 131 bands, k·p interpolation between the k-points): 1.8 min on 4 vCPUs (AMD EPYC).", "r²SCAN single point with independent-particle optics (12 atoms, 180 k-points, 1 k-point for the optics, 37 empty bands): 71 s on 4 vCPUs (AMD EPYC).", "Together these used 34 vCPU-minutes."]}}